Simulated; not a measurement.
{"formula": "Ce2OS2", "space_group": "Pnma", "property": "relaxed structure and formation energy", "method": {"name": "r²SCAN", "program": "dft", "known_error": "On compounds other than oxides and halides in our tests, it missed measured formation enthalpies by 0.06 eV per atom and volumes by 1.6% on average. Its competing phases and elements may have used any of our builds. Put on one zero, their energies agreed within 0.13 meV per atom in nine of ten, but about one magnetic run in fifty ended in another state."}, "notes": ["The hull is built from a list of measured and predicted phases of these elements, in the same method. Most of those were relaxed by a learned potential and then loosely by DFT, which in a few left the potential's cell as it was.", "A label such as Ce1 counts that element's sites, in the structure's order.", "The formation energy is relative to fcc Ce, O₂ molecules and orthorhombic S₈.", "r²SCAN leaves the 4f electron of trivalent Ce at the Fermi level, which can make an insulator a metal. A partly filled 4f shell has several states in r²SCAN, and a calculation can end in one that is up to 0.1 eV per atom above the lowest.", "Beside the open 4f shell of trivalent Ce, Eu or Yb, the gap in r²SCAN usually opens at the 4f levels, and was 4 to 8 times too narrow in our tests on five oxides.", "r²SCAN can choose the wrong magnetic order, or give one to a crystal that really has none.", "The moment on Ce is the spin alone, without the orbital moment, which opposes the spin and is usually larger."], "caution": "Some of these results are doubtful; see the notes after them.", "values": {"formation_energy_eV_per_atom": -2.912, "energy_above_hull_meV_per_atom": 0, "cohesive_energy_eV_per_atom": 6.25, "band_gap_eV": 0.29, "gap_is_direct": false, "least_direct_gap_eV": 0.34, "density_g_per_cm3": 5.31, "volume_Å3_per_atom": 22.55, "magnetic_order": "ferromagnetic", "kind_of_order_is_decided_in_this_method": false, "net_moment_μB_per_formula_unit": 2.0, "dimensions_of_bonding": 3, "is_polar": false, "nearest_neighbours_Å": {"Ce–O": 2.33, "Ce–S": 2.84}, "neighbours": {"Ce1": "3 O (2 at 2.38 and 1 at 2.40 Å) and 5 S (1 at 3.03, 2 at 3.12 and 2 at 3.16 Å) [1 more S at 3.85 Å]", "Ce2": "1 O at 2.33 Å and 5 S (2 at 2.84, 2 at 2.85 and 1 at 2.88 Å) [CeOS₅ octahedron, angles 77 to 111°]", "O": "4 Ce (1 at 2.33, 2 at 2.38 and 1 at 2.40 Å)", "S1": "5 Ce (2 at 2.85, 1 at 2.88 and 2 at 3.16 Å)", "S2": "5 Ce (2 at 2.84, 1 at 3.03 and 2 at 3.12 Å)"}, "shortest_distances_of_other_pairs_Å": {"Ce–Ce": 3.77}, "lowest_mixture_of_other_formulas": [{"formula": "Ce2S3", "space_group": "Pnma", "share_of_atoms": 0.5, "formation_energy_eV_per_atom": -2.422, "structure_is_from": "the Materials Project"}, {"formula": "Ce2O2S", "space_group": "P-3m1", "share_of_atoms": 0.5, "formation_energy_eV_per_atom": -3.386, "structure_is_from": "the Materials Project"}], "energy_above_that_mixture_meV_per_atom": -8}, "structure": {"cell": {"a": 15.901, "b": 4.02, "c": 7.056}, "sites": [["Ce", "4c", 0.0402, 0.25, 0.2075], ["Ce", "4c", 0.1706, 0.25, 0.756], ["O", "4c", 0.033, 0.25, 0.8674], ["S", "4c", 0.3251, 0.25, 0.5423], ["S", "4c", 0.3955, 0.25, 0.0129]], "relaxed_in": "r²SCAN", "before_relaxation": {"source": "a guess, made by putting other elements into another crystal's structure, and relaxing or resizing it with learned potentials", "space_group": "Pnma", "cell": {"a": 15.74, "b": 4.008, "c": 7.039}, "sites": [["Ce", "4c", 0.0405, 0.25, 0.2098], ["Ce", "4c", 0.1719, 0.25, 0.7582], ["O", "4c", 0.0331, 0.25, 0.8656], ["S", "4c", 0.3261, 0.25, 0.5432], ["S", "4c", 0.3934, 0.25, 0.0111]]}}, "notes_on_the_results": {"notes": ["DFT reaches this structure both by itself and after a learned potential has taken the relaxation's first steps. No distortion of lower symmetry was looked for, except any that an order of spins or orbitals brings, so the crystal may be unstable against one.", "The lowest orders that were compared lie within 1 meV per magnetic atom of each other, so in this method the crystal would order only below about 10 K, if at all, unless other pairs of spins couple more strongly.", "Through its 3 O and 5 S, Ce1 shares faces with 3 Ce, edges with 7 Ce, and corners with 6 Ce. Through its 1 O and 5 S, Ce2 shares a face with 1 Ce, edges with 5 Ce, and corners with 10 Ce (Ce–S–Ce 113 to 173°).", "Another structure of this formula, one from the Materials Project in space group P2_1/c, lies 2 meV per atom below the crystal, which counts as a tie, and its volume is about 2% smaller.", "The relaxed crystal is itself among the listed phases, one built by analogy with a form of La₂OS₂.", "The magnetic order is undecided, since the lowest states are too close to rank with confidence.", "The gap depends on the order: in r²SCAN and on the same k-points, another state, with opposed spins and no net moment, has a gap that is 0.17 eV wider.", "The band gap is indirect, from the zone-boundary point k = (0, 0.5, 0) to Γ. Both edges of the gap belong to the majority spin. The least direct gap within one spin lies at Γ. Here k is in the reciprocal axes of the conventional cell."]}, "run_times": {"relaxation_and_ground_state": ["The learned potential PET-MAD, first guess at the structure, which DFT may not use (20 atoms): 10 s on 4 vCPUs (AMD EPYC).", "r²SCAN single point, 10 runs (20 atoms, spin-polarised): from 6.0 min to 40 min (both of those: 40 k-points, light settings) on 4 vCPUs (Intel Xeon), summing to 2.7 h.", "r²SCAN single point, 51 runs (spin-polarised): from 64 s (40 atoms, 24 k-points, light settings) to 22 min (20 atoms, 40 k-points, light settings) on 16 vCPUs, summing to 8.2 h.", "r²SCAN relaxation, 3 runs (20 atoms, spin-polarised): from 3.7 min (24 k-points, 7 steps) to 7.5 min (96 k-points, 11 steps) on 16 vCPUs, summing to 15 min.", "r²SCAN single point (20 atoms, 40 k-points, light settings): 23 s on 4 vCPUs (Intel Xeon).", "r²SCAN single point, with its SCF unconverged, 3 runs (20 atoms, 40 k-points, spin-polarised, light settings): 4.9 to 7.9 min each on 16 vCPUs (Intel Xeon), summing to 19 min.", "r²SCAN single point with band energies, 2 runs (20 atoms, 96 k-points, spin-polarised): 3.9 min (bands at 17 k-points) and 4.4 min (bands at 90 k-points) on 16 vCPUs (Intel Xeon).", "Together these used 153 vCPU-hours."]}}